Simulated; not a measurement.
{"molecule": "Sc(vinyl)Cl2", "what": "The cross section and rate for the ionisation of dichloro(vinyl)scandium by electrons, with its polarisability, in the gas", "formula": "C2H3Cl2Sc", "ligands": {"vinyl": "vinyl"}, "about": "Each species is calculated as one molecule in vacuum, in its lowest form found. Molecules are chosen to fill series, and some have never been made.", "note": "Sc(vinyl)Cl2 has 1 further Sc–C contact at a bonding distance (2.43 Å) and 1 further Sc–H contact at a bonding distance (2.16 Å).", "series": ["The ions of M(vinyl)Cl2, in the gas", "The ions of ScCl2X, in the gas", "The ions of Sc(vinyl)₃₋ₙClₙ, in the gas"], "method": {"structure": "The lowest form found of the neutral, a singlet, from starts that the learned potential OrbMol-v2 proposed. It was relaxed in ωB97X-D3(BJ), in PySCF.", "cross_section": "The binary-encounter-Bethe (BEB) model of Kim and Rudd (Phys. Rev. A 50, 3954), a formula with no fitted constant, on the binding and kinetic energies of Hartree–Fock orbitals from PySCF 2.15.1. Those are in def2-TZVP. The level with the largest share (98%) of the orbital that ωB97X-D3(BJ)'s ion lacks is moved to ωB97M-V's vertical ionisation energy, as is any that lies above that, and the others keep Hartree–Fock's energies, which are often too deep. The rates depend strongly on those levels, so they're rougher than the peak. It's the total over all the ions that a collision gives, but leaves out excitation followed by autoionisation. Orbitals of like energies are listed together. Atoms beyond Ne have that basis uncontracted, and SBKJC core potentials, after Huo and Kim (Chem. Phys. Lett. 319, 576). Ionisation from those cores is left out.", "on_G₀W₀'s_levels": "The same sum, on ωB97X-D3(BJ)'s orbitals in that basis, with their binding energies from PySCF's G₀W₀ (density-fitted, by analytic continuation), and with no level moved. Each estimates a band of the photoelectron spectrum, without spin–orbit coupling, though beyond about 20 eV a real band often breaks up into satellites. Levels that DFT puts deeper than 40 eV only keep DFT's energies, and are marked so. A level's make-up is Löwdin's, in the free atoms' orbitals.", "dipole_and_polarisability": "ωB97M-V without its VV10 term, in PySCF, with all electrons in x2c-TZVPPall and diffuse functions. The polarisability is the electronic part alone, from the dipole in small static fields."}, "checks_against_measurements": ["On 1 measured peak cross section of a transition metal's compound, BEB on Hartree–Fock's levels is off by 0.30 Å² (2.0%), but that is too few to judge. BEB on G₀W₀'s levels is off by 9.7%.", "The rates, and the cross sections away from the peak, aren't checked.", "On 23 measured first photoelectron bands of transition metals' compounds (mostly closed shells), G₀W₀ is off by a mean of 0.25 eV (2.6%) and at most 0.7 eV, which passes the limit of 5% that was set beforehand. Their deeper levels aren't checked.", "On 16 measured polarisabilities (of hydrides, halides, three metallocenes and OsO4), ωB97M-V is off by a mean of 0.31 Å³ (3.6%), which passes the limit of 6% that was set beforehand, as do its trends. It had no case like this one, so this counts as unchecked."], "vertical_ionisation_energy_eV": {"ωB97M-V": 10.34, "PBE0-D3(BJ)": 10.1, "r²SCAN-D4": 9.88, "B2GP-PLYP-D3(BJ)": 10.24, "CCSD(T)": 10.27}, "Hartree–Fock_orbitals_[binding_eV,kinetic_eV,electrons]": [[11.3, 26.0, 2], [11.5, 35.4, 2, "moved to the ionisation energy"], [12.4, 22.3, 6], [12.6, 22.5, 2], [13.1, 27.2, 2], [13.7, 24.9, 2], [16.1, 31.6, 2], [18.2, 28.0, 2], [22.0, 33.3, 2], [28.5, 16.2, 2], [28.6, 17.9, 2], [29.1, 38.7, 2], [45.7, 56.8, 6], [73.4, 32.5, 2], [306.4, 435.9, 4]], "BEB_cross_section_Å²": {"12 eV": 0.266, "15 eV": 2.14, "20 eV": 5.55, "30 eV": 9.97, "50 eV": 13.4, "70 eV": 14.1, "100 eV": 13.6, "200 eV": 10.6, "500 eV": 6.18, "1000 eV": 3.73}, "its_peak": {"eV": 71, "Å²": 14.1}, "BEB_rate_coefficient_for_Maxwellian_electrons_m³_per_s": {"kT = 2 eV": {"value": 2.8e-16, "with_the_methods'_highest_and_lowest_ionisation_energies": [2.8e-16, 3.1e-16]}, "kT = 3 eV": {"value": 2.7e-15, "with_the_methods'_highest_and_lowest_ionisation_energies": [2.7e-15, 2.9e-15]}, "kT = 5 eV": {"value": 1.9e-14, "with_the_methods'_highest_and_lowest_ionisation_energies": [1.9e-14, 2e-14]}, "kT = 10 eV": {"value": 1e-13, "with_the_methods'_highest_and_lowest_ionisation_energies": [1e-13, 1e-13]}}, "on_G₀W₀'s_levels": {"G₀W₀_levels_[binding_eV,kinetic_eV,electrons,make-up]": [[10.5, 38.0, 2, "58% C 2p"], [11.1, 25.6, 2, "65% Cl 3p, 34% C 2p"], [11.7, 23.3, 6, "86% Cl 3p"], [11.8, 24.9, 2, "57% Cl 3p, 36% C 2p"], [12.2, 28.8, 2, "74% Cl 3p"], [12.7, 26.1, 2, "86% Cl 3p"], [15.0, 32.4, 2, "58% C 2p, 34% H 1s"], [16.8, 28.8, 2, "66% C 2p, 27% H 1s"], [19.8, 34.3, 2, "33% C 2p, 31% H 1s"], [23.8, 16.4, 2, "93% Cl 3s"], [24.0, 18.3, 2, "79% Cl 3s"], [25.2, 39.2, 2, "56% C 2s"], [39.7, 55.9, 4, "98% Sc 3p"], [40.1, 56.7, 2, "99% Sc 3p", "DFT's"], [62.9, 32.2, 2, "97% Sc 3s", "DFT's"], [280.4, 435.4, 4, "99% C 1s", "DFT's"]], "BEB_cross_section_Å²": {"12 eV": 0.359, "15 eV": 2.73, "20 eV": 6.45, "30 eV": 11.3, "50 eV": 15.0, "70 eV": 15.6, "100 eV": 15.0, "200 eV": 11.6, "500 eV": 6.73, "1000 eV": 4.05}, "its_peak": {"eV": 70, "Å²": 15.6}, "BEB_rate_coefficient_for_Maxwellian_electrons_m³_per_s": {"kT = 2 eV": 3.6e-16, "kT = 3 eV": 3.3e-15, "kT = 5 eV": 2.2e-14, "kT = 10 eV": 1.1e-13}, "agreement": "Its first level, at 10.49 eV, is 1% above ωB97M-V's vertical ionisation energy. Its peak is 11% above that on Hartree–Fock's levels, and its rate at kT = 3 eV is 23% above theirs."}, "in_ωB97M-V": {"dipole_moment_D": 3.27, "mean_polarisability_Å³": 12.6}, "atoms_in_ωB97X-D3(BJ)_Å": "Sc 0.000 0.000 0.000; C -2.195 -0.694 -0.765; C -1.986 -0.423 0.522; H -3.115 -1.011 -1.249; H -1.385 -0.619 -1.533; H -2.808 -0.515 1.225; Cl 1.548 -1.686 0.171; Cl 0.553 2.178 -0.468", "run_times": ["ωB97X-D3(BJ) relaxations of a neutral species, with its vibrations, and its single points in four functionals and with spin–orbit coupling, and its ions at that structure, its Hartree–Fock orbitals and its dipole in small fields, in PySCF (8 atoms): 743 s on 4 vCPUs (AMD EPYC).", "ωB97X-D3(BJ) single points of a neutral and its cation, with the neutral's Hartree–Fock orbitals and G0W0 levels, in PySCF (8 atoms): 80 s on 4 vCPUs (AMD EPYC)."]}